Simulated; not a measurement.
{"formula": "Ba3As14", "space_group": "P2_1/c", "property": "large polarons", "method": {"name": "r²SCAN+rVV10, by Fröhlich's model and Feynman's solution of it, from the band masses, the Born charges and the vibrations at Γ, with the response to a field in r²SCAN", "program": "dft", "known_error": "In our tests on six simple semiconductors and halides, the electrons' coupling lay within 20% of the value that follows from measurements in five (listed by Devreese, arXiv:cond-mat/0004497) and was half of it in CuCl (whose measured phonon we took from memory), and holes, edges of d or f bands and compounds of Pb, Bi or Po weren't tested."}, "notes": ["Spin–orbit coupling is left out. Where an edge is made of the levels of As, other than s levels, it can change that carrier's mass severalfold, and the other values change with the mass.", "Masses are in electron masses, at the polar phonons' energy from each band edge, and α is the Fröhlich coupling. The model leaves out short-range forces, which can trap a carrier whatever its α.", "Here k is in the reciprocal vectors of the cell that is given.", "The remaining notes are on the crystal's structure and ground state.", "The gap in r²SCAN+rVV10 is typically 20 to 30% too narrow, by our tests."], "caution": "Some of these results are doubtful; see the notes after them.", "structure": {"cell": {"a": 6.866, "b": 13.671, "c": 12.18, "beta": 124.09}, "sites": [["Ba", "2a", 0, 0, 0], ["Ba", "4e", 0.1816, 0.1565, 0.3742], ["As", "4e", 0.0409, 0.1437, 0.639], ["As", "4e", 0.2587, 0.2213, 0.1322], ["As", "4e", 0.2932, 0.5031, 0.1855], ["As", "4e", 0.3155, 0.079, 0.8724], ["As", "4e", 0.3438, 0.7183, 0.7202], ["As", "4e", 0.3539, 0.686, 0.5265], ["As", "4e", 0.3899, 0.5595, 0.8238]], "relaxed_in": "r²SCAN+rVV10", "starting_structure": "a measured one from the Crystallography Open Database"}, "values": {"electron_frohlich_coupling": null, "electron_polaron_binding_meV": null, "electron_polaron_mass_m_e": null, "hole_frohlich_coupling": null, "hole_polaron_binding_meV": null, "hole_polaron_mass_m_e": null, "mean_longitudinal_polar_phonon_meV": null}, "ground_state": {"method": "r²SCAN+rVV10", "program": "dft", "energy_above_hull_meV_per_atom": 0, "magnetic_order": "none"}, "notes_on_the_results": {"notes": ["A polar vibration is so soft that the coupling depends on small errors in the forces. The lowest polar one lies at 27 cm⁻¹, and its kinetic energy is 87% As and 13% Ba. Adding (2.5 meV)² to the square of each vibration's energy changes the coupling by more than our limit of 8%.", "ε∞ is 9.58 and ε₀ is 15.1, and 1/ε∞ − 1/ε₀, as a mean over directions, is 0.0381. The longitudinal polar modes that screen most lie between 4 and 19 meV. One mean stands for them only roughly. Of all this, only ε∞ counts as a value.", "Electrons, at a point near k = (0.46, 0.11, −0.14): the conductivity mass is 0.60, and α uses ⟨√m⟩² = 0.93. Summed over the polar modes, α is 1.36, and with a mean phonon of 11 meV the length √(ħ/2mω) is 19.7 Å. The polaron is bound by 14.7 meV, and its mass is 0.78. By direction and band, the masses run from about 0.41 to 4.3 or more, so one mass stands for them only roughly. None of these numbers for the electrons counts as a value, since they rest on that soft vibration, and since in r²SCAN+rVV10 another valley at a point near k = (0.01, 0, −0.37), or a flat stretch of the band, lies within 0.05 eV of their edge, and the model leaves that out.", "Holes, at a point near k = (0.43, 0.15, −0.45): the conductivity mass is 1.1, and α uses ⟨√m⟩² = 1.3. Summed over the polar modes, α is 1.55, and with a mean phonon of 11 meV the length √(ħ/2mω) is 16.7 Å. The polaron is bound by 17.2 meV, and its mass is 1.7. With the band's anisotropy, the coupling is taken to add to the polaron's mass as α = 2.24 would in a round band. By direction and band, the masses run from about 0.38 to 4.4 or more, so one mass stands for them only roughly. Another valley at a point near k = (0.02, 0.45, 0.47), 0.12 eV further from the gap, is left out. None of these numbers for the holes counts as a value, since they rest on that soft vibration.", "With so narrow a calculated gap, ε∞ and a light band's mass can be far off, and the polarons' values with them."]}, "run_times": {"this_property": ["r²SCAN+rVV10 finite-difference Γ-point phonons with their ground state (34 atoms, 36 k-points): 36 min on 16 vCPUs (Intel Xeon).", "r²SCAN DFPT permittivity and Born charges with their ground state (34 atoms, 36 k-points, 60-point k-mesh for the density and further k-points of its own for the field's response): 8.8 min on 16 vCPUs (AMD EPYC).", "r²SCAN+rVV10 single point with band energies, 9 runs (34 atoms, 12 k-points): from 14 s (bands at 1 k-point) to 4.0 min (bands at 393 k-points) on 16 vCPUs (Intel Xeon), summing to 10 min.", "Together these used 15 vCPU-hours."]}}